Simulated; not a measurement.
{"formula": "BaPd2As2", "space_group": "I4/mmm", "property": "relaxed structure and ground state", "method": {"name": "B3LYP", "program": "dft", "in_general": "The crystal is relaxed with density functional theory in a plane-wave PAW code, using B3LYP, a hybrid functional that was fitted to molecules, with a fifth of exact exchange, with spin. DFT starts from a learned potential's guess (PET-MAD or PET-OMat) where that lies near the starting structure, and from the starting structure too where the guess goes far. A few collinear magnetic orders are tried wherever a moment survives, and the relaxation keeps the starting symmetry unless such an order lowers it. All this is at 0 K, for perfectly ordered crystals, without zero-point energy, spin–orbit coupling, a Hubbard U or long-range dispersion forces. Here r²SCAN relaxes each crystal first and searches its magnetic orders. B3LYP then relaxes it again on a coarser k-mesh, and its energy is corrected to the usual mesh by the change that r²SCAN shows between the two. In HSE06, where we tested it, that leaves an error of about 2 meV per atom in an insulator, and up to 20 in a metal. Where both functionals give a crystal no moments and a gap of over 0.15 eV, and r²SCAN shows that the coarser mesh displaces its structure, that is corrected in the same way."}, "notes": ["B3LYP began from r²SCAN's result, and ran on a coarser k-mesh. Its energy is corrected to the usual mesh by the change that r²SCAN shows between the two, which in a metal leaves it uncertain by 5 to 20 meV per atom."], "values": {"volume_Å3_per_atom": 22.42, "density_g_per_cm3": 7.41, "formation_energy_eV_per_atom": -0.795, "band_gap_eV": 0.0, "magnetic_order": "none"}, "structure": {"cell": {"a": 4.601, "c": 10.591}, "sites": [["Ba", "2a", 0, 0, 0], ["Pd", "4d", 0, 0.5, 0.25], ["As", "4e", 0, 0, 0.3698]], "relaxed_in": "B3LYP", "starting_structure": "a calculated one from the Materials Project", "before_relaxation": {"space_group": "I4/mmm", "cell": {"a": 4.531, "c": 10.696}, "sites": [["Ba", "2a", 0, 0, 0], ["Pd", "4d", 0, 0.5, 0.25], ["As", "4e", 0, 0, 0.3681]]}}, "notes_on_the_results": {"notes": ["Relaxed BaPd₂As₂: space group I4/mmm, 5 atoms in the primitive cell, 22.42 Å³ per atom, 7.41 g/cm³", "Neighbours: Ba has 8 Pd at 3.51 Å and 8 As at 3.53 Å [2 more As at 3.92 Å]. Pd has 4 As at 2.63 Å, 4 Pd at 3.25 Å and 4 Ba at 3.51 Å [PdAs₄ tetrahedron, angles 103 to 122°]. As has 4 Pd at 2.63 Å, 1 As at 2.76 Å and 4 Ba at 3.53 Å.", "Formation energy: −0.795 eV per atom, from bcc Ba (space group Im-3m), fcc Pd (space group Fm-3m, ferromagnetic in the lowest state that our search found in B3LYP, unlike the real metal) and grey As (space group R-3m).", "Magnetism: no moments. No lower state with moments came from a search in r²SCAN, or from a start with high spins in B3LYP.", "r²SCAN had relaxed the crystal to 21.28 Å³ per atom.", "Band gap (B3LYP): none, so it is a metal."]}, "run_times": {"this_calculation": ["The learned potential PET-MAD, first guess at the structure, which DFT may not use (5 atoms): 16 s on 4 vCPUs (Intel Xeon).", "r²SCAN single point, 7 runs (5 atoms): from 5 s (288 k-points, spin-polarised, light settings) to 14 s (864 k-points) on 4 vCPUs, summing to 58 s.", "r²SCAN relaxation, 2 runs (5 atoms): 12 s (400 k-points, 5 steps) and 17 s (864 k-points, 4 steps) on 4 vCPUs (AMD EPYC).", "B3LYP single point, 3 runs (5 atoms, 147 k-points): from 79 s (spin-polarised) to 16 min on 16 vCPUs (AMD EPYC), summing to 19 min.", "B3LYP relaxation (5 atoms, 147 k-points, 6 steps): 56 min on 16 vCPUs (AMD EPYC).", "Together these used 20 vCPU-hours."]}}